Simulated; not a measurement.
{"step": "SiH3SiH2* → SiH3* + SiH2*", "face": "CoSi(100)", "about": "Part of a network of reactions for the thermal atomic layer deposition of CoSi on itself. The slab was cut from the crystal at rev-vdW-DF2's lattice (a = 4.419 Å), and is 7.5 Å thick, with its lowest 50% of atoms held and Co and Si outermost. In rev-vdW-DF2 it had the lowest surface energy, by only 1 to 3%, of 29 endings of 6 low-index faces that aren't polar, each in its smallest cell, at chemical potentials midway between those of the film's equilibria with its two neighbouring solids. In rev-vdW-DF2's tests of this slab with Cl, CO and an adatom, a finer k-mesh than the energies' moved an energy of adsorption by up to 0.008 eV (0.5%), a wider cell (where the site was the same) by 0.005 eV (0.3%), and more held layers by 0.01 eV (0.7%), where the percentages are of those energies' mean size. The clean slab has no moment in rev-vdW-DF2, but r²SCAN+rVV10 has a magnetic state that is 20 meV an atom lower, which isn't used.", "method": "Plane-wave PAW DFT in our DFT code. rev-vdW-DF2 made the structures and vibrations, from starts that learned potentials proposed, and r²SCAN+rVV10, optB88-vdW and RPBE are single points on those structures. optB88-vdW is close kin to rev-vdW-DF2, so their agreement shows little, and RPBE has no dispersion, so it binds large fragments too weakly. A star marks what is adsorbed. Each fragment is alone in its cell on a clean face, where a film that grows is crowded and rough. Energies are electronic, with no zero-point energy unless they say so. The slab is Co48Si48, with its lowest 48 atoms held, in a cell of 1.17 nm² by 22.5 Å, with a dipole correction. Its k-mesh is 2×2 shifted for structures and 3×3 for energies, which are extrapolated from a Gaussian smearing of 0.2 eV. Each energy had a search for lower electronic states. rev-vdW-DF2's also tested for a magnet, and the other methods have spin only where it found one. Wavenumbers are with the slab held still, so by the reduced mass the stretch of a bond to one of its atoms is too low, by up to about half where that atom is much the lighter. Reactants and products are each at their lowest found, and apart, from runs that aren't among those timed here. Atoms count as bonded within 1.22 times the sum of their covalent radii plus 0.1 Å, and hollows of different stacking aren't told apart.", "search": "The learned potential PET-MAD began 18 scans and 40 guesses with the bonds half made, and refined the lowest, which it also tried at 24 other places. Another learned potential climbed from 32 copies of the lowest tops. DFT tried 2 of the lowest paths, and a lower one may exist. Moves between sites and conformers are taken to be faster than the step. One calculator jumped between all these structures, which is the likely cause of any warning on its trajectory's energy.", "known_errors": ["Against 15 barriers of small molecules on Ru, Rh, Ir and NiAl, derived from measurements (three are those of functionals that match molecular beams, one of them RPBE), the mean absolute error was 0.41 eV (46% of the mean size) in rev-vdW-DF2, 0.50 (55%) in r²SCAN+rVV10, 0.35 (39%) in optB88-vdW and 0.16 (18%) in RPBE. On average rev-vdW-DF2 put the 7 from the gas 0.56 eV (77%) too low, the 5 splittings on the surface 0.29 eV (31%) too low and the 3 recombinations 0.28 eV (22%) too high. In rev-vdW-DF2, 29 differences between them of over 0.2 eV (0.87 on average) were 58% off, and 86% had the right sign. So rev-vdW-DF2 missed our pass mark (0.2 eV and 25%, with differences under 50% off and 85% right in sign). RPBE met it. Trends between faces are barely tested. No measured case had a halogen, a precursor or a large ligand, or was on Mo or a silicide.", "A random 162 steps were searched again on PET-MAD alone, about three times as hard and from another seed. In rev-vdW-DF2 its top was over 0.1 eV lower (about 14% of a typical barrier) in 24, and that much higher in 11. Only 10 of the lower ones were converged saddles that lead to the products, and those were at most 0.5 eV lower.", "As a test of the program alone, VASP made r²SCAN+rVV10 single points on the same structures for 1099 steps of smaller fragments without spin. Its barriers differed from our DFT code's by a mean 0.004 eV (0.6% of their mean size), and by at most 0.03."], "outcome": "The top is a saddle that was converged on DFT's forces, with a negative curvature along its mode. DFT relaxations from its two sides gave the structures before and after it. Those could stop at 0.05 eV/Å, so either may be a shelf and no true minimum.", "top_above_the_reactants_eV": {"rev-vdW-DF2": 0.36, "r²SCAN+rVV10": 0.31, "optB88-vdW": 0.35, "RPBE": 0.39, "range": "0.08 eV, 23% of their mean size (0.05 eV without RPBE)"}, "reaction_energy_eV": {"rev-vdW-DF2": 0.28, "r²SCAN+rVV10": 0.17, "optB88-vdW": 0.35, "RPBE": 0.38, "range": "0.21 eV, 71% of their mean size (0.18 eV without RPBE)", "signs": "agree"}, "rates": {"about": "By transition-state theory, at kT/h over the highest in free energy of the top and the two sides, with no tunnelling, diffusion or count of equivalent paths. Where two fragments meet, a constant is per site, and is to be multiplied by both coverages. The adsorbate's atoms vibrate harmonically on a rigid slab, with imaginary modes and those under 50 cm⁻¹ raised to that, which understates the entropy of what is loosely bound.", "°C": [200, 300, 400], "forward": {"rev-vdW-DF2_zero_point_change_to_the_top_eV": -0.02, "rev-vdW-DF2_prefactor_over_the_top_at_300_°C_per_s": "4.1e+12", "log10_rate_constant_per_s": {"rev-vdW-DF2": [8.9, 9.6, 10.1], "r²SCAN+rVV10": [9.4, 10.0, 10.4], "optB88-vdW": [9.0, 9.6, 10.1], "RPBE": [8.6, 9.3, 9.8], "range": [0.8, 0.7, 0.6], "range_without_RPBE": [0.5, 0.4, 0.3]}}, "backward": {"rev-vdW-DF2_zero_point_change_to_the_top_eV": 0.0, "rev-vdW-DF2_prefactor_over_the_top_at_300_°C_per_s": "4.1e+12", "log10_rate_constant_per_s": {"rev-vdW-DF2": [11.7, 11.9, 12.0], "r²SCAN+rVV10": [11.1, 11.3, 11.5], "optB88-vdW": [12.5, 12.6, 12.6], "RPBE": [12.5, 12.5, 12.6], "range": [1.4, 1.3, 1.1], "range_without_RPBE": [1.4, 1.3, 1.1]}}}, "in_rev-vdW-DF2": {"apart": {"SiH3SiH2*": "Si to 2 Co and 3 Si; H to 1 Co (×2); Si to 1 Co and 1 Si", "SiH2*": "Si to 2 Co and 1 Si; H to 1 Co", "SiH3*": "Si to 2 Co and 2 Si; H to 1 Co"}, "along_the_path": {"before": {"eV_against_the_top_on_the_structures_mesh": -0.37, "parting_Si1–Si4_Å": 2.42, "bonded": "Si to 2 Co and 3 Si; H to 1 Co (×2); Si to 1 Co and 1 Si"}, "top": {"eV_against_the_top_on_the_structures_mesh": 0.0, "parting_Si1–Si4_Å": 3.16, "bonded": "Si to 2 Co and 2 Si; H to 1 Co (×2); Si to 1 Co and 1 Si"}, "after": {"eV_against_the_top_on_the_structures_mesh": 0.0, "parting_Si1–Si4_Å": 3.3, "bonded": "Si to 2 Co and 1 Si; H to 1 Co (×2); Si to 1 Co and 1 Si"}}, "at_the_top": {"bonds_to_the_slab_Å": {"Si1–Co(s)": [2.22, 2.26], "Si1–Si(s)": [2.38, 2.92], "H2–Co(s)": [1.6], "Si4–Co(s)": [2.29], "Si4–Si(s)": [2.37], "H6–Co(s)": [1.59]}, "own_bonds_Å": {"Si1–H2": 1.76, "Si1–H3": 1.49, "Si4–H5": 1.5, "Si4–H6": 1.68, "Si4–H7": 1.49}, "bader_charge_e": 0.13, "bader_charges_e": {"Si1": 1.22, "H2": -0.41, "H3": -0.61, "Si4": 1.69, "H5": -0.65, "H6": -0.47, "H7": -0.64}, "work_function_eV": {"clean": 4.79, "with_it": 4.64}, "d_band_centre_of_the_bonded_atoms_when_clean_eV": -1.15, "largest_move_of_a_slab_atom_Å": 0.22, "wavenumbers_cm-1": "51 147 198 204 294 338 403 445 466 487 551 580 643 861 913 1158 1601 1605 2098 2144 2160", "structure_Å": "Si1 0.00 0.00 1.25; H2 -1.50 0.83 1.60; H3 0.46 -0.38 2.61; Si4 1.46 2.70 2.02; H5 0.23 2.42 2.84; H6 1.33 4.30 1.53; H7 2.61 2.82 2.96; Co(s) 0.64 -0.01 -0.88; Si(s) 2.20 1.54 0.09; Si(s) -1.03 -1.70 -0.05; Co(s) -1.83 0.60 0.05; Co(s) 1.16 3.79 0.04"}}, "doubts": ["Some of these results are doubtful; see the notes after them."], "notes_on_the_results": {"doubts": ["On a rigid slab the saddle has no imaginary mode, so its lowest one is left out of the rates."]}, "run_times": ["a search for a fragment's poses with the learned potential PET-MAD (103 atoms): 311 s on 16 vCPUs (AMD EPYC).", "a search for a step's saddles with the learned potential PET-MAD (103 atoms): 1,790 s on 16 vCPUs (AMD EPYC).", "rev-vdW-DF2 search for a saddle and its ends in our DFT code, with the learned potential PET-MAD choosing the steps (103 atoms): 585 s on 16 vCPUs (AMD EPYC).", "rev-vdW-DF2 relaxation of a slab in our DFT code (96 atoms): 26 s on 16 vCPUs (AMD EPYC).", "rev-vdW-DF2 single point on a slab in our DFT code, with a search for lower electronic states, 3 runs (96 to 103 atoms): 20 to 587 s each on 16 vCPUs (AMD EPYC).", "r²SCAN+rVV10 single point on a slab in our DFT code, with a search for lower electronic states, 2 runs (96 to 103 atoms): 140 to 180 s each on 16 vCPUs (AMD EPYC).", "optB88-vdW single point on a slab in our DFT code, with a search for lower electronic states, 2 runs (96 to 103 atoms): 38 to 72 s each on 16 vCPUs (AMD EPYC).", "RPBE single point on a slab in our DFT code, with a search for lower electronic states, 2 runs (96 to 103 atoms): 33 to 46 s each on 16 vCPUs (AMD EPYC).", "searches for saddles and their ends with a learned potential, and not DFT (103 atoms): 9 s on one shared H100.", "rev-vdW-DF2 force constants of an adsorbate by finite differences in our DFT code, 2 runs (103 atoms): 300 to 412 s each on 16 vCPUs (AMD EPYC)."]}